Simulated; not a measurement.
{"series": "Core levels after adsorption of SiH2 on the metals, nitrides and oxides that meet in selective deposition", "what_changes": "the surface", "about": "These values are gathered from the members' own records, and the series may have further members that aren't given here. A pair of members is compared in the methods that have both. The methods disagree on it if two put it in opposite orders, each by more than any stated margin, and it's otherwise too close to tell if one is within that margin. Signs are counted likewise. A percentage is null where the mean size is within the margin. Agreement between methods doesn't show that they're right.", "quantities": [{"quantity": "Si 2p3/2 binding energy from the Fermi level, in eV", "methods_and_checks": ["Plane-wave PAW DFT in VASP 6.6.1, as the difference of total energies with and without a core hole, corrected on a surface for the hole's periodic images. Each functional takes the same structure, which r²SCAN+rVV10 in our DFT code relaxed, mostly from a learned potential's proposal. Each element's binding energies are tied to one measured line, so the functionals' agreement on their size shows little, and it's their changes between members that test them. The runs have a frozen core, and on our test molecules r²SCAN's 2p shifts of Al, Si, P and S were on average 6 to 7% larger than all-electron PySCF's, by up to 0.6 eV, and some metals' were off by as large a share or more. A small shift whose initial- and final-state parts nearly cancel can be off by a larger one. A member with unlike atoms of an element gives the sort that its note names. Unless the quantity names an element, that atom can be of another element from one member to the next, as the one that binds comes first. Outside metals each face has its own zero, its vacuum level, so a change of binding energy between faces includes that of their potentials, and spectra wouldn't show it as it stands. Members can differ in their site and coverage, and their own records have the known errors."], "members": [{"member": "bare Ru(0001)", "note": "2p3/2 of Si in SiH2, bonded to 2 H, and to 3 Ru of the surface; its own record has a doubt; its sort is unchecked against measurements", "r²SCAN": 99.18, "RPBE": 99.25, "PBEsol": 99.32}, {"member": "Ru(0001), with a quarter layer of O in hcp hollows (2×2)", "note": "2p3/2 of Si in SiH2, bonded to 2 H, and to O and 2 Ru of the surface; its sort is unchecked against measurements", "r²SCAN": 99.67, "RPBE": 99.71, "PBEsol": 99.73}, {"member": "bare Mo(110)", "note": "2p3/2 of Si in SiH2, bonded to 2 H, and to 4 Mo of the surface; its sort is unchecked against measurements", "r²SCAN": 99.1, "RPBE": 99.19, "PBEsol": 99.28}, {"member": "bare TiN(100)", "note": "2p3/2 of Si in SiH2, bonded to 2 H, and to N of the surface; its sort is unchecked against measurements", "r²SCAN": 100.52, "RPBE": 100.48, "PBEsol": 100.53}], "agreement": {"margin": 0.1, "all methods": {"on_each_member's_sign": {"agree": 4, "disagree": 0}, "on_each_pair's_order": {"agree": 5, "disagree": 0, "too_close_to_tell": 1}}, "RPBE against r²SCAN": {"on_each_member's_sign": {"agree": 4, "disagree": 0}, "on_each_pair's_order": {"agree": 5, "disagree": 0, "too_close_to_tell": 1}, "mean_difference": 0.04, "mean_absolute_difference_as_percent_of_the_mean_size": 0.1, "mean_absolute_difference_in_changes_between_members_as_percent_of_their_mean_size": 8.8}, "PBEsol against r²SCAN": {"on_each_member's_sign": {"agree": 4, "disagree": 0}, "on_each_pair's_order": {"agree": 5, "disagree": 0, "too_close_to_tell": 1}, "mean_difference": 0.0975, "mean_absolute_difference_as_percent_of_the_mean_size": 0.1, "mean_absolute_difference_in_changes_between_members_as_percent_of_their_mean_size": 12.4}}}, {"quantity": "shift from free SiH2's Si bonded to 2 H, in eV", "methods_and_checks": ["Plane-wave PAW DFT in VASP 6.6.1, as the difference of total energies with and without a core hole, corrected on a surface for the hole's periodic images. Each functional takes the same structure, which r²SCAN+rVV10 in our DFT code relaxed, mostly from a learned potential's proposal. Each element's binding energies are tied to one measured line, so the functionals' agreement on their size shows little, and it's their changes between members that test them. The runs have a frozen core, and on our test molecules r²SCAN's 2p shifts of Al, Si, P and S were on average 6 to 7% larger than all-electron PySCF's, by up to 0.6 eV, and some metals' were off by as large a share or more. A small shift whose initial- and final-state parts nearly cancel can be off by a larger one. A member with unlike atoms of an element gives the sort that its note names. Unless the quantity names an element, that atom can be of another element from one member to the next, as the one that binds comes first. Outside metals each face has its own zero, its vacuum level, so a change of binding energy between faces includes that of their potentials, and spectra wouldn't show it as it stands. Members can differ in their site and coverage, and their own records have the known errors."], "members": [{"member": "bare Ru(0001)", "note": "2p3/2 of Si in SiH2, bonded to 2 H, and to 3 Ru of the surface; counted from free SiH2's Si bonded to 2 H; its own record has a doubt; its sort is unchecked against measurements", "r²SCAN": -4.06, "RPBE": -4.18, "PBEsol": -3.92}, {"member": "Ru(0001), with a quarter layer of O in hcp hollows (2×2)", "note": "2p3/2 of Si in SiH2, bonded to 2 H, and to O and 2 Ru of the surface; counted from free SiH2's Si bonded to 2 H; its sort is unchecked against measurements", "r²SCAN": -3.4, "RPBE": -3.57, "PBEsol": -3.39}, {"member": "bare Mo(110)", "note": "2p3/2 of Si in SiH2, bonded to 2 H, and to 4 Mo of the surface; counted from free SiH2's Si bonded to 2 H; its sort is unchecked against measurements", "r²SCAN": -4.55, "RPBE": -4.66, "PBEsol": -4.4}, {"member": "bare TiN(100)", "note": "2p3/2 of Si in SiH2, bonded to 2 H, and to N of the surface; counted from free SiH2's Si bonded to 2 H; its sort is unchecked against measurements", "r²SCAN": -5.06, "RPBE": -5.19, "PBEsol": -4.98}, {"member": "Si(100)-(2×1), with one H on each dimer atom", "note": "2p3/2 of Si in SiH2, bonded to 3 H; counted from free SiH2's Si bonded to 2 H; its sort is unchecked against measurements", "r²SCAN": -4.08, "HSE06": -4.06, "PBEsol": -4.15}, {"member": "β-Si₃N₄(0001) with 6.0 NH₂ and 6.0 NH per nm²", "note": "2p3/2 of Si in SiH2, bonded to 2 H, and to N of the surface; counted from free SiH2's Si bonded to 2 H; its sort is unchecked against measurements", "r²SCAN": -5.08, "HSE06": -5.05, "PBEsol": -5.12}, {"member": "hydroxylated α-Al₂O₃(0001), with 15.3 bridging OH per nm²", "note": "2p3/2 of Si in SiH2, bonded to 2 H, and to O of the surface; counted from free SiH2's Si bonded to 2 H; its sort is unchecked against measurements", "r²SCAN": -4.15, "HSE06": -4.13, "PBEsol": -4.2}, {"member": "hydroxylated monoclinic HfO₂(-111), with 2.3 terminal OH and 2.3 bridging OH per nm²", "note": "2p3/2 of Si in SiH2, bonded to 2 H, and to O and Hf of the surface; counted from free SiH2's Si bonded to 2 H; its sort is unchecked against measurements", "r²SCAN": -3.38, "HSE06": -3.32, "PBEsol": -3.48}, {"member": "amorphous SiO₂ with 4.1 OH per nm²", "note": "2p3/2 of Si in SiH2, bonded to 2 H, and to O of the surface; counted from free SiH2's Si bonded to 2 H; its sort is unchecked against measurements", "r²SCAN": -2.13, "HSE06": -2.1, "PBEsol": -2.23}, {"member": "α-cristobalite SiO₂(101) with 4.9 single silanols per nm²", "note": "2p3/2 of Si in SiH2, bonded to 2 H, and to O of the surface; counted from free SiH2's Si bonded to 2 H; its sort is unchecked against measurements", "r²SCAN": -2.24, "HSE06": -2.2, "PBEsol": -2.3}, {"member": "α-cristobalite SiO₂(101) with 2.4 OSiMe₃ and 2.4 OH per nm²", "note": "2p3/2 of Si in SiH2, bonded to 2 H, and to O of the surface; counted from free SiH2's Si bonded to 2 H; its sort is unchecked against measurements", "r²SCAN": -3.22, "HSE06": -3.19, "PBEsol": -3.29}], "agreement": {"margin": 0.1, "all methods": {"on_each_member's_sign": {"agree": 11, "disagree": 0}, "on_each_pair's_order": {"agree": 48, "disagree": 0, "too_close_to_tell": 7}}, "PBEsol against r²SCAN": {"on_each_member's_sign": {"agree": 11, "disagree": 0}, "on_each_pair's_order": {"agree": 48, "disagree": 0, "too_close_to_tell": 7}, "mean_difference": -0.01, "mean_absolute_difference_as_percent_of_the_mean_size": 2.1, "mean_absolute_difference_in_changes_between_members_as_percent_of_their_mean_size": 8.8}, "HSE06 against r²SCAN": {"on_each_member's_sign": {"agree": 7, "disagree": 0}, "on_each_pair's_order": {"agree": 19, "disagree": 0, "too_close_to_tell": 2}, "mean_difference": 0.0329, "mean_absolute_difference_as_percent_of_the_mean_size": 0.9, "mean_absolute_difference_in_changes_between_members_as_percent_of_their_mean_size": 1.2}, "RPBE against r²SCAN": {"on_each_member's_sign": {"agree": 4, "disagree": 0}, "on_each_pair's_order": {"agree": 6, "disagree": 0}, "mean_difference": -0.133, "mean_absolute_difference_as_percent_of_the_mean_size": 3.1, "mean_absolute_difference_in_changes_between_members_as_percent_of_their_mean_size": 3.5}}}, {"quantity": "shift from the substrate's own line, of a surface atom that the species has changed, in eV", "methods_and_checks": ["Plane-wave PAW DFT in VASP 6.6.1, as the difference of total energies with and without a core hole, corrected on a surface for the hole's periodic images. Each functional takes the same structure, which r²SCAN+rVV10 in our DFT code relaxed, mostly from a learned potential's proposal. Each element's binding energies are tied to one measured line, so the functionals' agreement on their size shows little, and it's their changes between members that test them. The runs have a frozen core, and on our test molecules r²SCAN's 2p shifts of Al, Si, P and S were on average 6 to 7% larger than all-electron PySCF's, by up to 0.6 eV, and some metals' were off by as large a share or more. A small shift whose initial- and final-state parts nearly cancel can be off by a larger one. A member with unlike atoms of an element gives the sort that its note names. Unless the quantity names an element, that atom can be of another element from one member to the next, as the one that binds comes first. Outside metals each face has its own zero, its vacuum level, so a change of binding energy between faces includes that of their potentials, and spectra wouldn't show it as it stands. Members can differ in their site and coverage, and their own records have the known errors."], "members": [{"member": "bare Ru(0001)", "note": "3d5/2 of surface Ru bonded to 9 Ru, and to Si of the species; its own record has a doubt; its sort is unchecked against measurements", "r²SCAN": -0.4, "RPBE": -0.39, "PBEsol": -0.39}, {"member": "Ru(0001), with a quarter layer of O in hcp hollows (2×2)", "note": "3d5/2 of surface Ru bonded to 9 Ru, and to Si of the species; its sort is unchecked against measurements", "r²SCAN": -0.32, "RPBE": -0.32, "PBEsol": -0.34}, {"member": "bare Mo(110)", "note": "3d5/2 of surface Mo bonded to H and 10 Mo, and to Si of the species; its sort is unchecked against measurements", "r²SCAN": -0.28, "RPBE": -0.28, "PBEsol": -0.29}, {"member": "bare TiN(100)", "note": "1s of surface N bonded to 5 Ti, and to Si of the species; its sort is unchecked against measurements", "r²SCAN": 0.31, "RPBE": 0.27, "PBEsol": 0.26}, {"member": "β-Si₃N₄(0001) with 6.0 NH₂ and 6.0 NH per nm²", "note": "1s of surface N bonded to 2 H and Si, and to Si of the species; its sort is unchecked against measurements", "r²SCAN": 2.63, "HSE06": 2.62, "PBEsol": 2.47}, {"member": "hydroxylated α-Al₂O₃(0001), with 15.3 bridging OH per nm²", "note": "1s of surface O bonded to H and 2 Al, and to Si of the species; its sort is unchecked against measurements", "r²SCAN": 2.42, "HSE06": 2.4, "PBEsol": 2.29}, {"member": "hydroxylated monoclinic HfO₂(-111), with 2.3 terminal OH and 2.3 bridging OH per nm²", "note": "4f7/2 of surface Hf bonded to 6 O, and to Si of the species; its sort is unchecked against measurements", "r²SCAN": -0.4, "HSE06": -0.41, "PBEsol": -0.33}, {"member": "amorphous SiO₂ with 4.1 OH per nm²", "note": "1s of surface O bonded to H and Si, and to Si of the species; its sort is unchecked against measurements", "r²SCAN": 2.08, "HSE06": 2.06, "PBEsol": 2.05}, {"member": "α-cristobalite SiO₂(101) with 4.9 single silanols per nm²", "note": "1s of surface O bonded to H and Si, and to Si of the species; its sort is unchecked against measurements", "r²SCAN": 1.84, "HSE06": 1.82, "PBEsol": 1.79}, {"member": "α-cristobalite SiO₂(101) with 2.4 OSiMe₃ and 2.4 OH per nm²", "note": "1s of surface O bonded to H and Si, and to Si of the species; its sort is unchecked against measurements", "r²SCAN": 1.97, "HSE06": 1.94, "PBEsol": 1.92}], "agreement": {"margin": 0.1, "all methods": {"on_each_member's_sign": {"agree": 10, "disagree": 0}, "on_each_pair's_order": {"agree": 39, "disagree": 0, "too_close_to_tell": 6}}, "PBEsol against r²SCAN": {"on_each_member's_sign": {"agree": 10, "disagree": 0}, "on_each_pair's_order": {"agree": 39, "disagree": 0, "too_close_to_tell": 6}, "mean_difference": -0.042, "mean_absolute_difference_as_percent_of_the_mean_size": 4.6, "mean_absolute_difference_in_changes_between_members_as_percent_of_their_mean_size": 5.0}, "HSE06 against r²SCAN": {"on_each_member's_sign": {"agree": 6, "disagree": 0}, "on_each_pair's_order": {"agree": 15, "disagree": 0}, "mean_difference": -0.0183, "mean_absolute_difference_as_percent_of_the_mean_size": 1.0, "mean_absolute_difference_in_changes_between_members_as_percent_of_their_mean_size": 0.8}, "RPBE against r²SCAN": {"on_each_member's_sign": {"agree": 4, "disagree": 0}, "on_each_pair's_order": {"agree": 4, "disagree": 0, "too_close_to_tell": 2}, "mean_difference": -0.0075, "mean_absolute_difference_as_percent_of_the_mean_size": 3.8, "mean_absolute_difference_in_changes_between_members_as_percent_of_their_mean_size": 6.9}}}, {"quantity": "Si 2p3/2 binding energy from the clean face's vacuum level, in eV", "methods_and_checks": ["Plane-wave PAW DFT in VASP 6.6.1, as the difference of total energies with and without a core hole, corrected on a surface for the hole's periodic images. Each functional takes the same structure, which r²SCAN+rVV10 in our DFT code relaxed, mostly from a learned potential's proposal. Each element's binding energies are tied to one measured line, so the functionals' agreement on their size shows little, and it's their changes between members that test them. The runs have a frozen core, and on our test molecules r²SCAN's 2p shifts of Al, Si, P and S were on average 6 to 7% larger than all-electron PySCF's, by up to 0.6 eV, and some metals' were off by as large a share or more. A small shift whose initial- and final-state parts nearly cancel can be off by a larger one. A member with unlike atoms of an element gives the sort that its note names. Unless the quantity names an element, that atom can be of another element from one member to the next, as the one that binds comes first. Outside metals each face has its own zero, its vacuum level, so a change of binding energy between faces includes that of their potentials, and spectra wouldn't show it as it stands. Members can differ in their site and coverage, and their own records have the known errors."], "members": [{"member": "Si(100)-(2×1), with one H on each dimer atom", "note": "2p3/2 of Si in SiH2, bonded to 3 H; its sort is unchecked against measurements", "r²SCAN": 104.21, "HSE06": 104.25, "PBEsol": 104.27}, {"member": "β-Si₃N₄(0001) with 6.0 NH₂ and 6.0 NH per nm²", "note": "2p3/2 of Si in SiH2, bonded to 2 H, and to N of the surface; its sort is unchecked against measurements", "r²SCAN": 103.21, "HSE06": 103.26, "PBEsol": 103.3}, {"member": "hydroxylated α-Al₂O₃(0001), with 15.3 bridging OH per nm²", "note": "2p3/2 of Si in SiH2, bonded to 2 H, and to O of the surface; its sort is unchecked against measurements", "r²SCAN": 104.13, "HSE06": 104.17, "PBEsol": 104.22}, {"member": "hydroxylated monoclinic HfO₂(-111), with 2.3 terminal OH and 2.3 bridging OH per nm²", "note": "2p3/2 of Si in SiH2, bonded to 2 H, and to O and Hf of the surface; its sort is unchecked against measurements", "r²SCAN": 104.9, "HSE06": 104.99, "PBEsol": 104.94}, {"member": "amorphous SiO₂ with 4.1 OH per nm²", "note": "2p3/2 of Si in SiH2, bonded to 2 H, and to O of the surface; its sort is unchecked against measurements", "r²SCAN": 106.16, "HSE06": 106.2, "PBEsol": 106.19}, {"member": "α-cristobalite SiO₂(101) with 4.9 single silanols per nm²", "note": "2p3/2 of Si in SiH2, bonded to 2 H, and to O of the surface; its sort is unchecked against measurements", "r²SCAN": 106.05, "HSE06": 106.11, "PBEsol": 106.12}, {"member": "α-cristobalite SiO₂(101) with 2.4 OSiMe₃ and 2.4 OH per nm²", "note": "2p3/2 of Si in SiH2, bonded to 2 H, and to O of the surface; its sort is unchecked against measurements", "r²SCAN": 105.06, "HSE06": 105.12, "PBEsol": 105.13}], "agreement": {"margin": 0.1, "all methods": {"on_each_member's_sign": {"agree": 7, "disagree": 0}, "on_each_pair's_order": {"agree": 19, "disagree": 0, "too_close_to_tell": 2}}, "HSE06 against r²SCAN": {"on_each_member's_sign": {"agree": 7, "disagree": 0}, "on_each_pair's_order": {"agree": 19, "disagree": 0, "too_close_to_tell": 2}, "mean_difference": 0.0543, "mean_absolute_difference_as_percent_of_the_mean_size": 0.1, "mean_absolute_difference_in_changes_between_members_as_percent_of_their_mean_size": 1.6}, "PBEsol against r²SCAN": {"on_each_member's_sign": {"agree": 7, "disagree": 0}, "on_each_pair's_order": {"agree": 19, "disagree": 0, "too_close_to_tell": 2}, "mean_difference": 0.0643, "mean_absolute_difference_as_percent_of_the_mean_size": 0.1, "mean_absolute_difference_in_changes_between_members_as_percent_of_their_mean_size": 2.1}}}]}